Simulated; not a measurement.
{"formula": "Sc2Ti2O5Se2", "space_group": "I4/mmm", "property": "effective masses", "method": {"name": "r²SCAN without spin–orbit coupling or phonons, as the bare bands' conductivity masses, averaged over each edge's carriers at 300 K", "program": "The DFT code and BoltzTraP2 26.3.1"}, "notes": ["A carrier's mass is the harmonic mean over directions.", "The distance to the next band is the least at one k-point, among the states within 0.1 eV of the edge.", "Values are capped at 50 mₑ. A heavier mass is only rough, and the interpolation's noise can make it far too light."], "caution": "Some of these results are doubtful; see the notes after them.", "structure": {"cell": {"a": 3.654, "c": 25.48}, "sites": [["Sc", "4e", 0, 0, 0.3531], ["Ti", "4e", 0, 0, 0.0709], ["O", "2a", 0, 0, 0], ["O", "8g", 0, 0.5, 0.0921], ["Se", "4e", 0, 0, 0.1924]], "relaxed_in": "r²SCAN", "starting_structure": "a calculated one from the Alexandria database"}, "values": {"electron_mass_mₑ": 0.98, "electron_masses_by_direction_mₑ": {"in the ab plane": 0.65, "along c": "over 50"}, "electron_density_of_states_mass_mₑ": 2.1, "effective_density_of_conduction_states_at_300_K_per_cm3": 7.8e+19, "conduction_bottom_at": "Γ", "distance_to_the_next_conduction_band_eV": 0.02, "hole_mass_mₑ": 0.74, "hole_masses_by_direction_mₑ": {"in the ab plane": 0.49, "along c": "over 50"}, "hole_density_of_states_mass_mₑ": 3.0, "effective_density_of_valence_states_at_300_K_per_cm3": 1.3e+20, "valence_top_at": "Γ", "distance_to_the_next_valence_band_eV": 0.0}, "ground_state": {"method": "r²SCAN", "program": "dft", "energy_above_hull_meV_per_atom": 72, "magnetic_order": "none"}, "notes_on_the_results": {"notes": ["Electrons, whose edge lies at Γ: 0.65 mₑ in the ab plane and over 58000 along c, with a harmonic mean of 0.98. Their density-of-states mass, with all bands and valleys, is 2.13 mₑ. At the edge's own wavevector, the next band lies 0.02 eV higher. Among the states within 0.1 eV of the edge, that vertical distance is no smaller.", "Holes, whose edge lies at Γ: 0.49 mₑ in the ab plane and over 55 along c, with a harmonic mean of 0.74. Their density-of-states mass, with all bands and valleys, is 2.95 mₑ. Two bands meet at the edge, to within 5 meV.", "The gap of these bands, 0.59 eV, is well under HSE06's with spin–orbit coupling, 1.16, so their edges may be other states than the real ones, or have other shapes.", "The remaining notes are on the crystal's structure and ground state.", "At its size, the gap in r²SCAN is typically 20 to 40% too narrow, by our tests, and can be under half the real one."], "on_the_method": {"known_error": "These bands' gap is far from HSE06's, which our tests don't cover, and a light band's mass can then be off by a factor of two or more."}}, "run_times": {"this_property": ["r²SCAN single point with band energies, 2 runs (11 atoms, 144 k-points): 6 s (bands at 2 k-points) and 9 s (bands at 40 k-points) on 4 vCPUs (AMD EPYC).", "r²SCAN single point with band energies, 5 runs (11 atoms, 144 k-points): from 8 s (bands at 111 k-points) to 14 s (bands at 320 k-points) on 16 vCPUs (AMD EPYC), summing to 57 s.", "BoltzTraP2, band interpolation and Boltzmann transport (11 atoms, 7 bands, 599 irreducible k-points): 16 s on 4 vCPUs (Intel Xeon).", "Together these used 17 vCPU-minutes."]}}